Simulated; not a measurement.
{"formula": "Ba3Ga2", "space_group": "C2/c", "property": "orbital make-up of the electronic states", "method": {"name": "r²SCAN, with Löwdin's projections of the states", "program": "our DFT code", "known_error": "In our tests on 61 crystals, our DFT code and VASP agreed within 0.05 eV on a centre and 1 point on a share nine times in ten, but another choice of orbitals often changes a share by 10 to 60% of itself, and typically moves a centre by 0.1 eV, or by 0.3 for an early metal's d and 0.7 for a metal's p."}, "notes": ["Our DFT code projects the states on free atoms' orbitals, made orthogonal by Löwdin's method, and our own script averages over energy, so counts and shares are approximate.", "A shell's centre is the mean energy of the middle 80% of its filled states, over all its element's atoms, and its marks are the means around their 10% and 90% points. Its count includes its share of the bonds, so a formally empty shell has one too.", "Energies are from the Fermi level, and states are counted down to −17 eV. A shell may have gaps between its marks, so its centre is a mean and needn't be a level. Weight in a distant band can pull a mark far out, and the centre too.", "Densities of states are of both spins, and are converged to about 5%, except beside narrow peaks and in dips. Those at the Fermi level are averaged over about 0.1 eV, so beside a steep edge they take in its tail.", "The rest of the states lies in shells that aren't named, such as most elements' outer s, or in no orbital, as between the atoms. Most metals' empty p shells aren't projected on, so their neighbours' counts and shares take in part of that weight.", "The empty d shell of Ba is projected on for the shares, and not for the counts.", "The d shell of Ba is wide enough to take in part of the neighbours' states, so its weight at the Fermi level can be too high.", "These states are calculated without spin–orbit coupling, which would split Ba 5p."], "caution": "The crystal's structure or ground state is in some doubt; see the notes after the results.", "values": {"filled_shells": {"Ba 5p": {"electrons_per_atom": 6.0, "centre_eV": -14.21, "lower_mark_eV": -14.7, "upper_mark_eV": -13.8}, "Ga 4s": {"electrons_per_atom": 1.5, "centre_eV": -5.5, "lower_mark_eV": -6.7, "upper_mark_eV": -3.7}, "Ga 4p": {"electrons_per_atom": 3.1, "centre_eV": -1.06, "lower_mark_eV": -5.2, "upper_mark_eV": -0.2}}, "states_at_the_fermi_level_per_eV_per_atom": 0.5, "mean_states_per_eV_per_atom_in_ranges_from_the_fermi_level": {"−1.5 to 0 eV": 0.93, "−0.3 to 0 eV": 0.79, "0 to 0.3 eV": 0.48, "0 to 1.5 eV": 0.79}, "shares_at_the_fermi_level_percent": {"Ba 5d": 55, "Ga 4p": 37, "Ga 4s": 1, "the rest": 7}, "states_at_the_fermi_level_per_eV_per_atom_of_its_element": {"Ba 5d": 0.46, "Ga 4s": 0.008, "Ga 4p": 0.47}}, "structure": {"cell": {"a": 8.995, "b": 9.195, "c": 9.419, "beta": 108.56}, "sites": [["Ba", "4e", 0, 0.1608, 0.25], ["Ba", "8f", 0.2049, 0.4616, 0.9618], ["Ga", "8f", 0.0918, 0.2094, 0.6725]], "relaxed_in": "r²SCAN", "starting_structure": "a calculated one, made by putting other elements into a structure from the Materials Project or the Crystallography Open Database and relaxing it with the learned potential PET-OMat"}, "ground_state": {"method": "r²SCAN", "program": "our DFT code", "energy_above_hull_meV_per_atom": 0, "magnetic_order": "none"}, "notes_on_the_results": {"notes": ["Within 1.5 eV of the Fermi level the density of states, per eV and atom and averaged over about 0.1 eV, is highest (1.43) at −0.60 eV. It stays above half of that from −1.08 to −0.08 eV. Within 1.5 eV of the Fermi level it is lowest (0.37) at +0.10 eV.", "The remaining notes are on the crystal's structure and ground state.", "Learned potentials relaxed some other structures of this formula and put them higher, and DFT didn't calculate them, so one may still be lower."]}, "run_times": {"this_property": ["Our DFT code, r²SCAN single point with density of states, 2 runs (10 atoms, 144 k-points, 968-point k-mesh for the density of states): 50 to 63 s each on 16 vCPUs (AMD EPYC).", "Of these, the runs added for the analysis of the shells (methods run: r²SCAN) used 13 vCPU-minutes.", "Of these, the runs added for the analysis of the Fermi level (methods run: r²SCAN) used 17 vCPU-minutes.", "A calculation may also rest on runs that weren't added for it."]}}